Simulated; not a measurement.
{"title": "On α-AlF₃(01-12) with one added AlF₃ unit, one Al atom takes 3 CF₃COO in exchange for the surface's halide", "sort": "ligand exchange", "process": "A model of a step in thermal atomic layer etching. Materials and reagents are varied systematically, so this pair needn't be a known or workable etch.", "surface": "α-AlF₃(01-12) with one added AlF₃ unit. The reacting atom is the added Al. It starts with 5 F as neighbours, of which 1 F is terminal.", "notation": "Each energy is that of its equation's right side less the left, so it's negative where energy is released. What isn't in square brackets is a gas.", "series": [{"series": "On fluorides and fluorinated surfaces, a metal atom takes 3 CF₃COO in exchange for the surface's halide", "what_changes": "the surface", "here": "α-AlF₃(01-12) with one added AlF₃ unit"}, {"series": "On surfaces of AlF₃, a metal atom takes 3 CF₃COO in exchange for the surface's halide", "what_changes": "the face or the site", "here": "α-AlF₃(01-12) with one added AlF₃ unit"}, {"series": "On α-AlF₃(01-12) with one added AlF₃ unit, one Al atom takes 3 of an anionic ligand in exchange for the surface's halide", "what_changes": "the ligand", "here": "CF₃COO"}, {"series": "On α-AlF₃(01-12) with one added AlF₃ unit, one Al atom takes one CF₃COO after another", "what_changes": "their number", "here": 3}, {"series": "On fluorides and fluorinated surfaces, a metal atom takes as many CF₃COO as its valence", "what_changes": "the surface", "here": "α-AlF₃(01-12) with one added AlF₃ unit"}], "method": {"slab": "The slab was cut from the crystal, at r²SCAN+rVV10's lattice, as a stoichiometric and nonpolar one whose ending the learned potential PET-MAD chose. Both its sides were relaxed in r²SCAN+rVV10 before its lowest atoms were held. One formula unit was then put on top, in the lowest place that the potential found, as a model of a rough surface. For this record DFT relaxed all but the 56 held atoms of the slab's 196 (Al₄₉F₁₄₇), in a periodic cell of 13.87 by 13.87 Å at 88° (1.92 nm²) that is 32.5 Å high.", "dft": "Plane-wave PAW DFT in our DFT code, with a cutoff of 570 eV (around which the plane waves fade out), the Γ point alone, Gaussian smearing of 0.02 eV and a dipole correction. Each gas is one molecule in a box, at the same cutoff. Structures were converged on r²SCAN+rVV10's own forces, to 0.03 eV/Å unless a doubt says otherwise, by our optimiser, in which a learned potential only chooses the next point. Each energy is then a single point with a search for lower electronic states, magnetic ones included. The values in HSE06-D3(BJ), rev-vdW-DF2, RPBE and ωB97M-V are such single points on r²SCAN+rVV10's structures, and not those methods' own minima or saddles. RPBE has no dispersion term, so can put a state that dispersion binds, as it does a large adsorbed molecule, far too high.", "search": "Each changed surface was searched with the potential PET-MAD-S 1.6, learned from r²SCAN without spin, with D3(BJ) added, in 432 to 480 relaxations from random starts, short hot dynamics, ligands placed anew and hops of anions. Only forms in which every ligand is whole and bonded to the reacting atom, and no other metal atom has moved by over 1.6 Å, were counted. Those counts include a deeper search, from new starts and with more moves of anions, for the surface with 2 CF₃COO on its Al atom and 2 F fewer, the surface with 3 CF₃COO on its Al atom and 3 F fewer and the surface without its Al atom and 3 F. The vacancy was also searched without the limit on moves, which gained 0.1 eV at most. Molecules' shapes and spins were searched with the learned potential OrbMol-v2. DFT relaxed the lowest one or few of each, and its own lowest is given. A lower form may exist.", "crystal": "The bulk crystal is AlF₃ in the space group R-3c, relaxed in r²SCAN+rVV10, with a 5×5×5 mesh of k-points."}, "known_errors": ["This sort missed our check against the temperatures at which chlorosilanes and TiCl₄ begin to etch fluoride powders, which tests only an order. Over 17 cases, the energy of an atom's whole removal from one flat face in r²SCAN+rVV10 put 28 of 38 like pairs (74%) in the measured order, where the mark was 75% and chance gives 50%. Those cases rest on seven slabs, and no other ligand or sort of surface was tested.", "A search with twice the effort and another seed led DFT to a form of one of the changed surfaces over 0.1 eV lower in 11 of 46 repeated cases (by up to 1.33 eV). Those repeats were made without any deeper search. On halides, slabs with 1.5 to 2.1 times the atoms changed 12 cases' energies by 0.076 eV on average (2.1% of their mean size), and by at most 0.22. VASP, on the same structures and where it found the same total moments, changed 26 cases' energies by 0.035 eV on average (1.3% of their mean size), and by at most 0.18. A finer k-mesh changed 24 cases' energies by 0.007 eV on average (0.2% of their mean size), and by at most 0.08.", "With two or more ligands on the atom, one search alone can miss a far lower form. ", "Molecules and crystals passed our check of the changes between like cases, against measured or tabulated enthalpies, which include the vibrations that these energies lack. r²SCAN+rVV10's mean errors, with their shares of the enthalpies' mean size, were 0.17 eV (5%) for 19 sublimations of halides, 0.10 eV (9%) for 13 gaseous dimers and adducts, 0.31 eV (33%) for 9 gas reactions that each exchange two to four F for Cl (half of it from InF₃ alone) and 0.33 eV (35%) for 4 reactions that form gaseous acetylacetonates. In the first two groups its values mostly lie above the enthalpies. On r²SCAN+rVV10's structures the four shares were 4, 8, 50 and 52% in HSE06-D3(BJ); 11, 10, 39 and 46% in rev-vdW-DF2; 43, 42, 41 and 53% in RPBE; 4, 5, 35 and 24% in ωB97M-V.", "Energies are electronic ones, extrapolated to no smearing, with no zero-point, thermal or entropy terms and no spin–orbit coupling. They hold for this slab and coverage, and the slab's size wasn't varied for this case.", "These are differences between minima. No barrier was calculated, nor any decomposition of the ligands, and each gas is the one written molecule, though some would condense or form larger ones."], "values": [{"quantity": "energy to take up the last ligand from its acid", "definition": "[the surface with 2 CF₃COO on its Al atom and 2 F fewer] + CF₃COOH → [the surface with 3 CF₃COO on its Al atom and 3 F fewer] + HF", "eV": {"r²SCAN+rVV10": 0.03, "HSE06-D3(BJ)": 0.15, "rev-vdW-DF2": 0.14, "RPBE": 0.86, "ωB97M-V": 0.03}, "agreement": "The 4 methods with dispersion agree on the sign, and span 0.12 eV."}, {"quantity": "energy for the atom to leave with its ligands", "definition": "[the surface with 3 CF₃COO on its Al atom and 3 F fewer] → [the surface without its Al atom and 3 F] + Al(CF₃COO)₃", "eV": {"r²SCAN+rVV10": 4.52, "HSE06-D3(BJ)": 3.89, "rev-vdW-DF2": 3.69, "RPBE": 1.08, "ωB97M-V": 4.37}, "agreement": "The 4 methods with dispersion agree on the sign, and span 0.83 eV, or 18% of r²SCAN+rVV10's value. RPBE, without dispersion, has the same sign as r²SCAN+rVV10."}, {"quantity": "energy for the atom to leave as its plain halide", "definition": "[the starting surface] → [the surface without its Al atom and 3 F] + AlF₃", "eV": {"r²SCAN+rVV10": 3.51, "HSE06-D3(BJ)": 3.19, "rev-vdW-DF2": 2.85, "RPBE": 1.82, "ωB97M-V": 3.32}, "agreement": "The 4 methods with dispersion agree on the sign, and span 0.66 eV, or 19% of r²SCAN+rVV10's value. RPBE, without dispersion, has the same sign as r²SCAN+rVV10."}, {"quantity": "energy of the whole removal from this site", "definition": "[the starting surface] + 3 CF₃COOH → [the surface without its Al atom and 3 F] + Al(CF₃COO)₃ + 3 HF", "eV": {"r²SCAN+rVV10": 3.44, "HSE06-D3(BJ)": 3.15, "rev-vdW-DF2": 2.97, "RPBE": 2.29, "ωB97M-V": 3.27}, "agreement": "The 4 methods with dispersion agree on the sign, and span 0.47 eV, or 14% of r²SCAN+rVV10's value. RPBE, without dispersion, has the same sign as r²SCAN+rVV10."}, {"quantity": "energy of the whole removal from the bulk crystal", "definition": "[one Al atom's share of the bulk crystal] + 3 CF₃COOH → Al(CF₃COO)₃ + 3 HF", "eV": {"r²SCAN+rVV10": 3.35, "HSE06-D3(BJ)": 3.1, "rev-vdW-DF2": 2.95, "RPBE": 2.29, "ωB97M-V": 3.21}, "agreement": "The 4 methods with dispersion agree on the sign, and span 0.40 eV, or 12% of r²SCAN+rVV10's value. RPBE, without dispersion, has the same sign as r²SCAN+rVV10."}], "notes": ["In the search for the surface with 3 CF₃COO on its Al atom and 3 F fewer, the learned potential met a form 0.41 eV below its own lowest, in which a ligand was no longer bonded to the reacting atom, and which DFT didn't calculate. That form was passed over, so the state may be metastable.", "With 3 CF₃COO, the Al atom has moved 2.1 Å from its site, and is already partly removed."], "states": {"about": "All of these are r²SCAN+rVV10's, unless a key names another method. An atom's number is its place in the cell, and a bonded neighbour is any atom within about 1.3 times the sum of the covalent radii. A slab's gap and edges are those of the whole thin slab at its k-points, surface states and underside included, so they aren't the material's own. Where a molecule has no bound empty level, its LUMO is a state of its box. The dipole is the whole cell's, and is positive where its positive end is on top. Numbers differ from state to state. Positions are those of the reacting atom, its ligands and their bonded neighbours, or of the atoms around a vacancy, with the vacuum along +z.", "each": [{"state": "the starting surface", "formula": "Al₄₉F₁₄₇", "bonded_neighbours_Å": {"Al193": "F195 1.63, F181 1.83, F196 1.84, F194 1.84, F183 1.85"}, "bonds_that_tie_it_to_the_surface_Å": {"Al193": [1.83, 1.84, 1.84, 1.85]}, "bader_charges_e": {"Al193": 2.64}, "gap_eV": {"r²SCAN+rVV10": 6.67, "HSE06-D3(BJ)": 8.11}, "band_edges_from_the_vacuum_eV": {"r²SCAN+rVV10": {"highest_filled": -9.94, "lowest_empty": -3.27}, "HSE06-D3(BJ)": {"highest_filled": -11.13, "lowest_empty": -3.02}}, "dipole_e_Å": 0.18, "positions_Å": "F181 3.50 0.83 16.38; F183 1.04 3.36 16.57; Al193 2.30 2.06 16.99; F194 1.07 0.82 16.41; F195 2.34 2.02 18.61; F196 3.59 3.25 16.41"}, {"state": "the surface with 2 CF₃COO on its Al atom and 2 F fewer", "formula": "Al₄₉C₄O₄F₁₅₁", "other_starts_relaxed_by_dft_lie_higher_by_eV": [0.06, 0.06, 0.42], "bonded_neighbours_Å": {"Al192": "F193 1.63, F194 1.79, F181 1.86, O202 1.83, O195 1.91"}, "bonds_that_tie_it_to_the_surface_Å": {"Al192": [1.79, 1.86]}, "ligands'_bonds_to_metal_atoms_Å": ["CF₃COO: O195–Al192 1.91, F200–Al44 2.12, O201–Al45 1.84", "CF₃COO: O202–Al192 1.83, O208–Al47 1.85"], "rise_from_its_starting_place_Å": 0.49, "bader_charges_e": {"Al192": 2.63, "O195": -1.3, "O201": -1.35, "O202": -1.36, "O208": -1.34, "sum over the ligands": -1.73}, "gap_eV": {"r²SCAN+rVV10": 5.15, "HSE06-D3(BJ)": 6.68}, "dipole_e_Å": 0.63}, {"state": "the surface with 3 CF₃COO on its Al atom and 3 F fewer", "formula": "Al₄₉C₆O₆F₁₅₃", "other_starts_relaxed_by_dft_lie_higher_by_eV": [0.24, 0.27, 0.34, 0.42], "bonded_neighbours_Å": {"Al192": "F182 1.64, F150 1.80, O214 1.81, O194 1.84, O201 1.97"}, "bonds_that_tie_it_to_the_surface_Å": {"Al192": [1.8]}, "ligands'_bonds_to_metal_atoms_Å": ["CF₃COO: O194–Al192 1.84, O200–Al47 1.84", "CF₃COO: O201–Al192 1.97, F205–Al46 1.98, O207–Al44 1.86", "CF₃COO: O208–Al34 1.83, O214–Al192 1.81"], "rise_from_its_starting_place_Å": 1.0, "bader_charges_e": {"Al192": 2.63, "O194": -1.36, "O200": -1.33, "O201": -1.29, "O207": -1.34, "O208": -1.36, "O214": -1.36, "sum over the ligands": -2.61}, "gap_eV": {"r²SCAN+rVV10": 4.76, "HSE06-D3(BJ)": 6.22}, "band_edges_from_the_vacuum_eV": {"r²SCAN+rVV10": {"highest_filled": -9.13, "lowest_empty": -4.37}, "HSE06-D3(BJ)": {"highest_filled": -10.12, "lowest_empty": -3.91}}, "dipole_e_Å": 0.72, "positions_Å": "Al34 4.08 3.82 14.70; Al44 0.68 7.30 14.75; Al46 4.20 7.30 14.73; Al47 0.43 0.36 14.72; F150 0.44 4.18 16.52; F182 0.53 4.00 19.37; Al192 1.37 3.71 17.99; O194 0.92 1.97 17.60; C195 1.08 0.74 17.50; C196 1.50 -0.07 18.75; F197 2.05 0.73 19.66; F198 2.37 -1.03 18.43; F199 0.41 -0.63 19.28; O200 0.86 0.05 16.48; O201 2.15 5.51 17.93; C202 1.95 6.58 17.35; C203 2.95 7.71 17.70; F204 2.46 8.91 17.60; F205 4.01 7.65 16.67; F206 3.60 7.55 18.81; O207 1.07 6.89 16.52; O208 4.54 3.50 16.44; C209 4.20 3.06 17.55; C210 5.31 2.38 18.40; F211 4.79 1.49 19.24; F212 6.21 1.78 17.63; F213 5.92 3.34 19.11; O214 3.10 3.18 18.12"}, {"state": "CF₃COOH", "formula": "C₂HO₂F₃", "bonded_neighbours_Å": {"H1": "O2 0.97"}, "bader_charges_e": {"H1": 0.61, "O8": -1.18}}, {"state": "HF", "formula": "HF", "bonded_neighbours_Å": {"H1": "F2 0.92"}, "bader_charges_e": {"H1": 0.72, "F2": -0.72}}, {"state": "the surface without its Al atom and 3 F", "formula": "Al₄₈F₁₄₄", "bonded_neighbours_Å": {"F180": "Al35 1.66", "F192": "Al45 1.66", "Al45": "F192 1.66, F173 1.84, F169 1.84, F182 1.85, F174 1.86, F168 1.90", "Al34": "F150 1.73, F173 1.76, F149 1.76, F148 1.76, F152 1.76", "Al47": "F146 1.73, F65 1.75, F169 1.76, F145 1.76, F175 1.76", "F182": "Al16 1.76, Al45 1.85", "Al16": "F101 1.73, F102 1.75, F100 1.76, F182 1.76, F103 1.76"}, "gap_eV": {"r²SCAN+rVV10": 6.76, "HSE06-D3(BJ)": 8.2}, "dipole_e_Å": 0.0, "positions_Å": "Al16 -2.95 3.88 14.53; Al34 3.98 3.88 14.53; Al45 0.55 3.86 14.92; Al47 0.38 0.41 14.53; F180 3.59 0.81 16.50; F182 -1.21 4.09 14.41; F192 0.24 4.27 16.49"}, {"state": "Al(CF₃COO)₃", "formula": "AlC₆O₆F₉", "bonded_neighbours_Å": {"Al1": "O22 1.92, O8 1.92, O15 1.92, O9 1.93, O2 1.93, O16 1.93, C10 2.23, C3 2.23, C17 2.23"}, "bader_charges_e": {"Al1": 2.58, "O2": -1.29, "O8": -1.29, "O9": -1.29, "O15": -1.29, "O16": -1.29, "O22": -1.3}, "homo_lumo_gap_eV": {"r²SCAN+rVV10": 6.26, "HSE06-D3(BJ)": 7.69}, "positions_Å": "Al1 10.25 10.44 8.93; O2 10.76 9.58 7.29; C3 11.13 8.61 8.01; C4 11.71 7.33 7.39; F5 10.82 6.34 7.52; F6 11.98 7.50 6.10; F7 12.83 6.98 8.02; O8 11.00 8.70 9.26; O9 8.40 9.91 8.96; C10 8.40 10.28 10.17; C11 7.15 10.16 11.04; F12 7.32 9.14 11.90; F13 6.07 9.92 10.30; F14 6.96 11.28 11.74; O15 9.47 10.75 10.66; O16 10.02 12.22 8.24; C17 11.21 12.42 8.60; C18 11.90 13.78 8.37; F19 12.35 14.25 9.54; F20 11.07 14.66 7.84; F21 12.94 13.61 7.55; O22 11.85 11.48 9.15"}, {"state": "AlF₃", "formula": "AlF₃", "bonded_neighbours_Å": {"Al1": "F4 1.63, F3 1.63, F2 1.63"}, "bader_charges_e": {"Al1": 2.6, "F4": -0.87}}]}, "run_times": ["r²SCAN+rVV10 relaxation in our DFT code, with the learned potential PET-MAD choosing the steps, 12 runs (192 to 214 atoms): 95 to 640 s each on 16 vCPUs (AMD EPYC, Intel Xeon).", "r²SCAN+rVV10 single point in our DFT code, with a search for lower electronic states, 12 runs (192 to 214 atoms): 101 to 456 s each on 16 vCPUs (AMD EPYC, AMD EPYC 9755, Intel Xeon).", "search for low forms with the learned potential PET-MAD and D3(BJ), 9 runs (192 to 214 atoms): 3,117 to 7,269 s each on 16 vCPUs (AMD EPYC, Intel Xeon).", "search for low forms with the learned potential PET-MAD and D3(BJ) (196 atoms): 4,768 s on 32 vCPUs (AMD EPYC).", "rev-vdW-DF2 single point in our DFT code, with a search for lower electronic states, 5 runs (192 to 214 atoms): 75 to 221 s each on 16 vCPUs (AMD EPYC, AMD EPYC 9755, Intel Xeon).", "RPBE single point in our DFT code, with a search for lower electronic states, 5 runs (192 to 214 atoms): 63 to 253 s each on 16 vCPUs (AMD EPYC, Intel Xeon).", "HSE06-D3(BJ) single point in our DFT code, with a search for lower electronic states (196 atoms): 17 s on one H200.", "ωB97M-V single point in our DFT code, with a search for lower electronic states (196 atoms): 52 s on one H200.", "HSE06-D3(BJ) single point in our DFT code, with a search for lower electronic states, 2 runs (208 to 214 atoms): 22 to 30 s each on one H100.", "ωB97M-V single point in our DFT code, with a search for lower electronic states, 2 runs (208 to 214 atoms): 56 to 66 s each on one H100.", "search for a molecule's low forms with the learned potential OrbMol-v2, 4 runs (2 to 22 atoms): 16 to 87 s each on 8 vCPUs (AMD EPYC).", "r²SCAN+rVV10 relaxation of a molecule in our DFT code, with the learned potential OrbMol-v2 choosing the steps, 4 runs (2 to 22 atoms): 12 to 95 s each on 16 vCPUs (AMD EPYC, Intel Xeon).", "r²SCAN+rVV10 single point of a molecule in our DFT code, with a search for lower electronic states, 3 runs (2 to 8 atoms): 29 to 38 s each on 8 vCPUs (AMD EPYC).", "rev-vdW-DF2 single point of a molecule in our DFT code, with a search for lower electronic states, 3 runs (2 to 8 atoms): 18 to 27 s each on 8 vCPUs (AMD EPYC).", "RPBE single point of a molecule in our DFT code, with a search for lower electronic states, 3 runs (2 to 8 atoms): 9 to 14 s each on 8 vCPUs (AMD EPYC).", "HSE06-D3(BJ) single point of a molecule in our DFT code, with a search for lower electronic states (8 atoms): 15 s on one H200.", "ωB97M-V single point of a molecule in our DFT code, with a search for lower electronic states (8 atoms): 19 s on one H200.", "HSE06-D3(BJ) single point of a molecule in our DFT code, with a search for lower electronic states, 2 runs (2 to 4 atoms): 19 to 20 s each on 8 vCPUs (AMD EPYC).", "ωB97M-V single point of a molecule in our DFT code, with a search for lower electronic states, 2 runs (2 to 4 atoms): 63 to 66 s each on 8 vCPUs (AMD EPYC).", "HSE06-D3(BJ) single point in our DFT code, with a search for lower electronic states, 2 runs (192 atoms): 418 to 428 s each on 16 vCPUs (AMD EPYC).", "ωB97M-V single point in our DFT code, with a search for lower electronic states, 2 runs (192 atoms): 1,727 to 2,219 s each on 16 vCPUs (AMD EPYC).", "r²SCAN+rVV10 single point of a molecule in our DFT code, with a search for lower electronic states (22 atoms): 94 s on 16 vCPUs (Intel Xeon).", "rev-vdW-DF2 single point of a molecule in our DFT code, with a search for lower electronic states (22 atoms): 60 s on 16 vCPUs (Intel Xeon).", "RPBE single point of a molecule in our DFT code, with a search for lower electronic states (22 atoms): 61 s on 16 vCPUs (Intel Xeon).", "HSE06-D3(BJ) single point of a molecule in our DFT code, with a search for lower electronic states (22 atoms): 103 s on 16 vCPUs (AMD EPYC).", "ωB97M-V single point of a molecule in our DFT code, with a search for lower electronic states (22 atoms): 303 s on 16 vCPUs (Intel Xeon).", "r²SCAN+rVV10 single point of the bulk crystal in our DFT code, with a search for lower electronic states (8 atoms): 4 s on 16 vCPUs (AMD EPYC).", "rev-vdW-DF2 single point of the bulk crystal in our DFT code, with a search for lower electronic states (8 atoms): 4 s on 16 vCPUs (AMD EPYC).", "RPBE single point of the bulk crystal in our DFT code, with a search for lower electronic states (8 atoms): 3 s on 16 vCPUs (AMD EPYC).", "HSE06-D3(BJ) single point of the bulk crystal in our DFT code, with a search for lower electronic states (8 atoms): 42 s on 16 vCPUs (AMD EPYC).", "ωB97M-V single point of the bulk crystal in our DFT code, with a search for lower electronic states (8 atoms): 23 s on one H200."]}